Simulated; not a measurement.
{"formula": "Tl4HfS4", "space_group": "P-1", "property": "refractive index and optical absorption", "method": {"name": "r²SCAN+rVV10 by independent particles, moved to HSE06's gap, without excitons, local fields, phonons or spin–orbit coupling", "program": "dft", "known_error": "In our tests on 54 crystals with direct gaps over 1.2 eV, it missed the refractive index measured below the gap by 3% on average, while Abbe numbers were about a quarter too high, and absorption near the edge was often only half the measured."}, "notes": ["If p, d or f levels of Tl form a band edge, spin–orbit coupling mixes them, which can brighten a weak or forbidden transition, though not one that parity forbids.", "The onsets share the error of HSE06's gap. In our tests on 150 semiconductors to which it gave 1 to 4 eV, HSE06 missed the measured gap by 0.3 eV on average, and was up to about 1 eV too narrow in ionic ones.", "Coordinates of k are in the reciprocal axes of the conventional cell.", "The remaining notes are on the crystal's structure and ground state.", "The gap in r²SCAN+rVV10 is typically 20 to 30% too narrow, by our tests.", "With spin–orbit coupling a gap in r²SCAN+rVV10 is usually too narrow, so it needn't be nearer the real one than the gap without."], "caution": "Some of these results are doubtful; see the notes after them.", "values": {"refractive_index_at_long_wavelengths": 3.0, "electronic_permittivity": 9.02, "refractive_index_at_589_nm": 3.48, "refractive_index_at_589_nm_by_polarisation": {"at 3° from c": 3.42, "at 21° from a": 3.5, "at 16° from b": 3.52}, "birefringence_at_long_wavelengths": 0.069, "birefringence_at_589_nm": 0.103, "abbe_number": null, "onset_of_direct_absorption_at_1_per_μm_eV": 2.33, "onset_above_band_gap_eV": 0.26, "onset_of_direct_absorption_at_10_per_μm_eV": 2.7, "direct_absorption_at_589_nm_per_μm": 0, "efficiency_of_an_ideal_solar_cell_0.5_μm_thick_by_direct_absorption_percent": 14.3}, "structure": {"cell": {"a": 9.028, "b": 9.024, "c": 15.434, "alpha": 103.79, "beta": 104.84, "gamma": 90.17}, "sites": [["Tl", "2i", 0.0529, 0.5814, 0.8006], ["Tl", "2i", 0.2205, 0.2248, 0.4003], ["Tl", "2i", 0.2247, 0.5869, 0.5977], ["Tl", "2i", 0.2289, 0.9471, 0.7959], ["Tl", "2i", 0.2292, 0.4007, 0.9931], ["Tl", "2i", 0.3789, 0.595, 0.3916], ["Tl", "2i", 0.3912, 0.206, 0.1937], ["Tl", "2i", 0.3947, 0.7797, 0.9995], ["Tl", "2i", 0.4156, 0.9599, 0.5988], ["Tl", "2i", 0.4207, 0.4008, 0.7996], ["Hf", "1a", 0, 0, 0], ["Hf", "2i", 0.0174, 0.1808, 0.5996], ["Hf", "2i", 0.1717, 0.8097, 0.199], ["S", "2i", 0.0592, 0.5523, 0.4031], ["S", "2i", 0.0674, 0.8936, 0.5779], ["S", "2i", 0.0708, 0.7332, 0.021], ["S", "2i", 0.0871, 0.0818, 0.178], ["S", "2i", 0.0973, 0.2342, 0.7765], ["S", "2i", 0.2353, 0.5387, 0.1947], ["S", "2i", 0.2499, 0.887, 0.3771], ["S", "2i", 0.2727, 0.0709, 0.997], ["S", "2i", 0.2886, 0.2495, 0.6034], ["S", "2i", 0.44, 0.881, 0.1971]], "relaxed_in": "r²SCAN+rVV10", "starting_structure": "a measured one from the Crystallography Open Database"}, "ground_state": {"method": "r²SCAN+rVV10", "program": "dft", "energy_above_hull_meV_per_atom": 0, "magnetic_order": "none"}, "notes_on_the_results": {"notes": ["Every transition is moved up by 0.28 eV, which makes the least direct gap 2.13 eV, as in HSE06. The band gap in HSE06 is 2.06 eV, and without phonons nothing is absorbed between the two.", "The transition across r²SCAN+rVV10's least direct gap, at the zone-boundary point k = (0.5, 0, 0), is forbidden or nearly so: its Kane energy 2|p|²/m is under 0.01 eV. The first transition at that point whose mean Kane energy is 1 eV or more lies 0.60 eV higher.", "The polarisations' onsets lie close together: their spread, from where one reaches 1 per μm to where all do, is 0.06 eV.", "Up to 9 eV, the mean ε₂, smoothed by 0.1 eV, has a peak of 16 at 3.7 eV.", "The mean index rises by 0.6028 from 656 to 486 nm, for an Abbe number of 4.1, which doesn't count, since the crystal absorbs at or near those wavelengths.", "Sunlight (AM1.5G) offers 13.2 mA/cm² above the band gap of 2.06 eV, of which a film 500 nm thick on a mirror, with no reflection at its front, absorbs 8.8 by direct transitions. With only the radiative loss of a perfect absorber with that gap, a film's efficiency would be 14.3%.", "Spin–orbit coupling, which is left out, narrows the least direct gap by 0.12 eV, and may move the onsets by as much. The absorption at 589 nm could then be much stronger.", "The remaining notes are on the crystal's structure and ground state.", "Learned potentials relaxed some other structures of this formula and put them higher, and DFT didn't calculate them, so one may still be lower.", "The ground state's band edges weren't searched for again with spin–orbit coupling, so its gap with that may be too wide."]}, "run_times": {"this_property": ["HSE06 single point with band energies (45 atoms, 4 k-points, bands at 8 k-points): 2.1 min on 32 vCPUs (Intel Xeon).", "r²SCAN+rVV10 single point with independent-particle optics (45 atoms, 18 k-points, 491 bands, k·p interpolation between the k-points): 3.8 min on 16 vCPUs (Intel Xeon).", "r²SCAN+rVV10 single point with independent-particle optics (45 atoms, 18 k-points, 1 k-point for the optics, 104 empty bands): 79 s on 16 vCPUs (AMD EPYC).", "Together these used 2.5 vCPU-hours."]}}